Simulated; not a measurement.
{"formula": "K2Ru(OH)6", "space_group": "P-1", "property": "effective masses", "method": {"name": "r²SCAN without spin–orbit coupling or phonons, as the bare bands' conductivity masses, averaged over each edge's carriers at 300 K", "program": "The DFT code and BoltzTraP2 26.3.1"}, "notes": ["A carrier's mass is the harmonic mean over directions.", "The distance to the next band is the least at one k-point, among the states within 0.1 eV of the edge.", "The moments are held in their order, which a real crystal may have lost at 300 K. Another order, even of nearly the same energy, can halve or double a heavy mass.", "Values are capped at 50 mₑ. A heavier mass is only rough, and the interpolation's noise can make it far too light.", "The remaining notes are on the crystal's structure and ground state.", "r²SCAN can choose the wrong magnetic order, or give one to a crystal that really has none."], "caution": "Some of these results are doubtful; see the notes after them.", "structure": {"cell": {"a": 5.567, "b": 5.578, "c": 5.636, "alpha": 70.88, "beta": 69.29, "gamma": 70.15}, "sites": [["K", "2i", 0.2956, 0.2731, 0.293], ["Ru", "1a", 0, 0, 0], ["O", "2i", 0.1812, 0.8156, 0.706], ["O", "2i", 0.188, 0.2825, 0.7992], ["O", "2i", 0.2981, 0.8001, 0.1693], ["H", "2i", 0.1874, 0.629, 0.7712], ["H", "2i", 0.229, 0.7969, 0.3551], ["H", "2i", 0.366, 0.2295, 0.8241]], "relaxed_in": "r²SCAN", "starting_structure": "a calculated one from the Open Quantum Materials Database"}, "values": {"electron_mass_mₑ": 10, "electron_masses_by_direction_mₑ": {"along a": 3.9, "at 2° from [01−1]": 35, "at 12° from [1−1−1]": "over 50"}, "electron_density_of_states_mass_mₑ": 8.5, "effective_density_of_conduction_states_at_300_K_per_cm3": 6.2e+20, "distance_to_the_next_conduction_band_of_its_spin_eV": 0.17, "hole_mass_mₑ": 10, "hole_masses_by_direction_mₑ": {"along a": 3.6, "along [01−1]": 47, "at 12° from [1−1−1]": "over 50"}, "hole_density_of_states_mass_mₑ": 12, "effective_density_of_valence_states_at_300_K_per_cm3": 1e+21, "distance_to_the_next_valence_band_of_its_spin_eV": 0.67}, "ground_state": {"method": "r²SCAN", "program": "dft", "energy_above_hull_meV_per_atom": 5, "magnetic_order": "antiferromagnetic"}, "notes_on_the_results": {"notes": ["Electrons: 3.85 mₑ along a, 35.1 at 2° from [01−1] and 100 at 12° from [1−1−1], with a harmonic mean of 10.1. Their density-of-states mass, with all bands and valleys, is 8.51 mₑ. At the edge's own wavevector, the next band of its spin lies 0.31 eV higher. Among the states within 0.1 eV of the edge, that vertical distance falls to about 0.17 eV.", "Holes: 3.65 mₑ along a, 47.2 along [01−1] and 730 at 12° from [1−1−1], with a harmonic mean of 10.1. Their density-of-states mass, with all bands and valleys, is 11.8 mₑ. At the edge's own wavevector, the next band of its spin lies 0.67 eV lower. Among the states within 0.1 eV of the edge, that vertical distance is no smaller.", "The gap of these bands, 0.70 eV, is well under HSE06's, 2.34, so their edges may be other states than the real ones, or have other shapes.", "The magnetic cell is twice as large as the crystal's primitive cell. That folds the bands, so the next band can be the same one, brought from another wavevector.", "The remaining notes are on the crystal's structure and ground state.", "The crystal's relaxation began in space group R-3 with 15 atoms in the primitive cell, and didn't keep that symmetry.", "Without a U, the gap in r²SCAN of a compound with moments on an open d shell can be several times too narrow.", "The ground state leaves out spin–orbit coupling, which is strong on Ru, and can change or remove the moments, and with them the order and any gap."], "on_the_method": {"known_error": "We have no test on magnets or on bands as narrow as its electrons' and holes', whose masses depend strongly on the functional, and whose real carriers often hop as small polarons."}}, "run_times": {"this_property": ["r²SCAN single point with band energies, 5 runs (30 atoms, 140 k-points, spin-polarised): from 15 s (bands at 1 k-point) to 1.7 min (bands at 320 k-points) on 16 vCPUs, summing to 5.4 min.", "BoltzTraP2, band interpolation and Boltzmann transport (30 atoms, 6 bands, 353 irreducible k-points): 4 s on 4 vCPUs (AMD EPYC).", "Together these used 86 vCPU-minutes."]}}